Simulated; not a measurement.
{"formula": "Na3BiO3", "space_group": "I-43m", "property": "Seebeck coefficient against doping and temperature", "of": {"carriers": "holes"}, "method": {"name": "Boltzmann equation at a constant relaxation time, on HSE06's bands with spin–orbit coupling, as our own script fitted them to its levels and r²SCAN's", "program": "The DFT code and BoltzTraP2 26.3.1", "known_error": "In our only tests with gaps over 1 eV in r²SCAN, on three oxides and TiCoSb, whose gaps reach 2.2 eV, it fell short of all 14 measured coefficients, typically by a third."}, "notes": ["BoltzTraP2 interpolated the bands from 23 k-points that symmetry leaves distinct, and misses further points near the edges by about 3 meV.", "Each mass is that of one parabolic band with as many holes and the same conductivity or Seebeck coefficient.", "While one sign of carrier conducts, the coefficient depends on how the relaxation time changes with energy, and not on its length. The second set of values has scattering in proportion to the density of states, which in doped crystals missed measurements by more, nearly always falling short, and sometimes had the wrong sign.", "Doping only moves the Fermi level in the static crystal's bands, which is crude at 10²¹ per cm³. Phonon drag and polarons are left out, and whether the crystal can be so doped or so heated isn't calculated.", "The remaining notes are on the crystal's structure and ground state.", "With spin–orbit coupling a gap in r²SCAN is usually too narrow, so it needn't be nearer the real one than the gap without."], "caution": "Some of these results are doubtful; see the notes after them.", "values": {"net_doping_per_cm3": [1e+18, 1e+19, 1e+20, 1e+21], "seebeck_coefficient_microvolt_per_K": {"300 K": [823, 625, 426, 224], "600 K": [840, 642, 443, 240], "900 K": [840, 642, 443, 240]}, "seebeck_coefficient_with_scattering_by_density_of_states_microvolt_per_K": {"300 K": [835, 637, 439, 245], "600 K": [864, 666, 467, 265], "900 K": [859, 660, 462, 258]}, "conductivity_over_relaxation_time_1e18_per_ohm_m_s": {"300 K": [0.0024, 0.024, 0.23, 2.3], "600 K": [0.0019, 0.019, 0.19, 1.9], "900 K": [0.0016, 0.016, 0.16, 1.5]}, "fermi_level_below_the_valence_band_top_eV": {"300 K": [-0.19, -0.13, -0.07, -0.01], "600 K": [-0.42, -0.31, -0.19, -0.06], "900 K": [-0.66, -0.49, -0.31, -0.12]}, "conductivity_mass_in_electron_masses": {"300 K": [12, 12, 12, 12], "600 K": [15, 15, 15, 15], "900 K": [18, 18, 18, 18]}, "seebeck_mass_in_electron_masses": {"300 K": [13, 13, 13, 12], "600 K": [7.3, 7.3, 7.3, 6.8], "900 K": [4.9, 4.9, 4.9, 4.5]}, "highest_power_factor_over_relaxation_time_1e10_W_per_m_K2_s": {"300 K": 12, "600 K": 11, "900 K": 8.8}, "doping_at_that_power_factor_per_cm3": {"300 K": 1e+21, "600 K": 1e+21, "900 K": 1e+21}, "seebeck_coefficient_at_that_power_factor_microvolt_per_K": {"300 K": 224, "600 K": 240, "900 K": 240}, "gap_of_these_bands_eV": 3.94}, "structure": {"cell": {"a": 9.606}, "sites": [["Na", "24g", 0.1229, 0.1229, 0.4021], ["Bi", "8c", 0.3575, 0.3575, 0.3575], ["O", "24g", 0.1289, 0.1289, 0.6436]], "relaxed_in": "r²SCAN", "starting_structure": "a calculated one from the Materials Project"}, "ground_state": {"method": "r²SCAN", "program": "dft", "energy_above_hull_meV_per_atom": 0, "magnetic_order": "none"}, "notes_on_the_results": {"notes": ["The holes are so heavy that they may hop rather than move in bands, which the calculation assumes.", "The bands are r²SCAN's, corrected by a fit to HSE06's own levels at 25 k-points. Near the edges the fit misses a point that is left out of it by about 3 meV, on average.", "The bands have a gap of 3.94 eV, against a gap of 3.26 eV in r²SCAN with spin–orbit coupling.", "Within 0.3 eV of their top, the valence bands have maxima at Γ (one valley, shared by 3 bands) and at H (one valley, 0.09 eV lower). Valleys with a barrier of under 15 meV between them count as one.", "The highest power factor is sought among the dopings of 10¹⁷ to 10²¹ per cm³ that give the coefficient the carriers' own sign, and leave the Fermi level within 0.5 eV of the gap. At 300, 600 and 900 K it is still rising at one of those limits.", "The remaining notes are on the crystal's structure and ground state.", "Learned potentials relaxed some other structures of this formula and put them higher, and DFT didn't calculate them, so one may still be lower.", "Without spin–orbit coupling, a wide gap in r²SCAN of an oxide of Bi is typically within about 10% of the measured edge of absorption."]}, "run_times": {"this_property": ["r²SCAN+SOC single point with band energies, 3 runs (28 atoms, 3×3×3 k-mesh): from 17 s (bands at 10 k-points) to 2.2 min (bands at 53 k-points) on 16 vCPUs (Intel Xeon), summing to 2.8 min.", "Gaussian-process model of a hybrid's correction to the bands, 3 runs: 1 s each on 4 vCPUs (AMD EPYC), summing to 3 s.", "HSE06+SOC single point with band energies, 3 runs (28 atoms, 2×2×2 k-mesh, light settings): from 2.2 min (bands at 4 k-points) to 3.3 min (bands at 9 k-points) on 32 vCPUs (Intel Xeon), summing to 8.6 min.", "BoltzTraP2, band interpolation and Boltzmann transport (28 atoms, 40 bands, 23 irreducible k-points): 5 s on 4 vCPUs (AMD EPYC).", "BoltzTraP2, band interpolation and search for valleys (28 atoms, 40 bands, 23 irreducible k-points): 2 s on 4 vCPUs (AMD EPYC).", "Together these used 5.4 vCPU-hours."]}}